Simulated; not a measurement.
{"series": "CH3C(CH)OH* → CH3C(CH)O* + H*, on the clean faces of conductors", "what_changes": "the face", "about": "These values are gathered from the members' own records, and the series may have further members that aren't given here. A pair of members is compared in the methods that have both. The methods disagree on it if two put it in opposite orders, each by more than any stated margin, and it's otherwise too close to tell if one is within that margin. Signs are counted likewise. A percentage is null where the mean size is within the margin. Agreement between methods doesn't show that they're right.", "quantities": [{"quantity": "the reaction's energy, in eV", "methods_and_checks": ["Plane-wave PAW DFT. rev-vdW-DF2 made the structures and vibrations, from starts that learned potentials proposed, and r²SCAN+rVV10, optB88-vdW and RPBE are single points on those structures. optB88-vdW is close kin to rev-vdW-DF2, so their agreement shows little, and RPBE has no dispersion, so it binds large fragments too weakly. A star marks what is adsorbed. Each fragment is alone in its cell on a clean face, where a film that grows is crowded and rough. Energies are electronic, with no zero-point energy unless they say so. Against 9 binding energies of H, O and small molecules on Ru, Rh and Ir, derived from measurements, the mean absolute error was 0.33 eV (29% of the mean size) in rev-vdW-DF2, 0.49 (43%) in r²SCAN+rVV10, 0.33 (29%) in optB88-vdW and 0.29 (25%) in RPBE. In rev-vdW-DF2, all of them were too strong. RPBE's error is mostly that of NH₃ and two alkanes, which it binds too weakly or not at all. In rev-vdW-DF2, 7 differences between them of over 0.2 eV (0.61 on average) were 25% off, and 100% had the right sign. So rev-vdW-DF2 missed our pass mark (0.2 eV and 25%, with differences under 50% off and 85% right in sign). Trends between faces are barely tested. No measured case had a halogen, a precursor or a large ligand, or was on Mo or a compound."], "members": [{"member": "CoAl(110)", "rev-vdW-DF2": -0.69, "r²SCAN+rVV10": -0.66, "optB88-vdW": -0.72, "RPBE": -0.69}, {"member": "CoSi₂(110)", "rev-vdW-DF2": -0.67, "r²SCAN+rVV10": -0.86, "optB88-vdW": -0.69, "RPBE": -0.43}, {"member": "CoSi₂(111)", "rev-vdW-DF2": -0.81, "r²SCAN+rVV10": -0.91, "optB88-vdW": -0.8, "RPBE": -0.73}, {"member": "Cu(111)", "rev-vdW-DF2": -0.12, "r²SCAN+rVV10": -0.33, "optB88-vdW": -0.12, "RPBE": 0.05}, {"member": "Ir(100)", "rev-vdW-DF2": -0.66, "r²SCAN+rVV10": -0.83, "optB88-vdW": -0.67, "RPBE": -0.62}, {"member": "Ir(111)", "rev-vdW-DF2": -0.52, "r²SCAN+rVV10": -0.52, "optB88-vdW": -0.59, "RPBE": -0.68}, {"member": "Ir(211)", "rev-vdW-DF2": -0.61, "r²SCAN+rVV10": -0.71, "optB88-vdW": -0.6, "RPBE": -0.56}, {"member": "MnP-type RhSi(011)", "rev-vdW-DF2": -0.85, "r²SCAN+rVV10": -0.97, "optB88-vdW": -0.84, "RPBE": -0.57}, {"member": "Mo(110)", "rev-vdW-DF2": -1.04, "r²SCAN+rVV10": -1.15, "optB88-vdW": -1.03, "RPBE": -0.94}, {"member": "NiAl(100)", "rev-vdW-DF2": -1.62, "r²SCAN+rVV10": -1.68, "optB88-vdW": -1.71, "RPBE": -1.52}, {"member": "NiSi(111)", "rev-vdW-DF2": -1.2, "r²SCAN+rVV10": -1.33, "optB88-vdW": -1.26, "RPBE": -1.28}, {"member": "NiSi₂(111)", "rev-vdW-DF2": -0.67, "r²SCAN+rVV10": -0.79, "optB88-vdW": -0.76, "RPBE": -0.51}, {"member": "RhAl(110)", "rev-vdW-DF2": -0.63, "r²SCAN+rVV10": -0.75, "optB88-vdW": -0.71, "RPBE": -0.59}, {"member": "Ru(10-15)", "rev-vdW-DF2": -0.67, "r²SCAN+rVV10": -0.77, "optB88-vdW": -0.67, "RPBE": -0.46}, {"member": "RuAl(100)", "rev-vdW-DF2": -0.93, "r²SCAN+rVV10": -0.71, "optB88-vdW": -1.07, "RPBE": -0.98}, {"member": "RuAl(110)", "rev-vdW-DF2": -0.87, "r²SCAN+rVV10": -1.03, "optB88-vdW": -0.87, "RPBE": -0.8}, {"member": "η₂-CuAl(001)", "rev-vdW-DF2": -0.97, "r²SCAN+rVV10": -0.87, "optB88-vdW": -1.1, "RPBE": -0.98}], "agreement": {"margin": 0.05, "all methods but RPBE": {"on_each_member's_sign": {"agree": 17, "disagree": 0}, "on_each_pair's_order": {"agree": 95, "disagree": 12, "too_close_to_tell": 29}}, "all methods": {"on_each_member's_sign": {"agree": 16, "disagree": 0, "too_close_to_tell": 1}, "on_each_pair's_order": {"agree": 79, "disagree": 29, "too_close_to_tell": 28}}, "r²SCAN+rVV10 against rev-vdW-DF2": {"on_each_member's_sign": {"agree": 17, "disagree": 0}, "on_each_pair's_order": {"agree": 99, "disagree": 10, "too_close_to_tell": 27}, "mean_difference": -0.0788, "mean_absolute_difference_as_percent_of_the_mean_size": 15.1, "mean_absolute_difference_in_changes_between_members_as_percent_of_their_mean_size": 33.9}, "optB88-vdW against rev-vdW-DF2": {"on_each_member's_sign": {"agree": 17, "disagree": 0}, "on_each_pair's_order": {"agree": 112, "disagree": 1, "too_close_to_tell": 23}, "mean_difference": -0.04, "mean_absolute_difference_as_percent_of_the_mean_size": 5.6, "mean_absolute_difference_in_changes_between_members_as_percent_of_their_mean_size": 17.0}, "RPBE against rev-vdW-DF2": {"on_each_member's_sign": {"agree": 16, "disagree": 0, "too_close_to_tell": 1}, "on_each_pair's_order": {"agree": 98, "disagree": 10, "too_close_to_tell": 28}, "mean_difference": 0.0729, "mean_absolute_difference_as_percent_of_the_mean_size": 13.6, "mean_absolute_difference_in_changes_between_members_as_percent_of_their_mean_size": 39.6}}}, {"quantity": "the barrier, as the rise from the reactants to the highest of them, the top and the products, in eV", "methods_and_checks": ["Plane-wave PAW DFT. rev-vdW-DF2 made the structures and vibrations, from starts that learned potentials proposed, and r²SCAN+rVV10, optB88-vdW and RPBE are single points on those structures. optB88-vdW is close kin to rev-vdW-DF2, so their agreement shows little, and RPBE has no dispersion, so it binds large fragments too weakly. A star marks what is adsorbed. Each fragment is alone in its cell on a clean face, where a film that grows is crowded and rough. Energies are electronic, with no zero-point energy unless they say so. Against 15 barriers of small molecules on Ru, Rh, Ir and NiAl, derived from measurements (three are those of functionals that match molecular beams, one of them RPBE), the mean absolute error was 0.41 eV (46% of the mean size) in rev-vdW-DF2, 0.50 (55%) in r²SCAN+rVV10, 0.35 (39%) in optB88-vdW and 0.16 (18%) in RPBE. On average rev-vdW-DF2 put the 7 from the gas 0.56 eV (77%) too low, the 5 splittings on the surface 0.29 eV (31%) too low and the 3 recombinations 0.28 eV (22%) too high. In rev-vdW-DF2, 29 differences between them of over 0.2 eV (0.87 on average) were 58% off, and 86% had the right sign. So rev-vdW-DF2 missed our pass mark (0.2 eV and 25%, with differences under 50% off and 85% right in sign). RPBE met it. Trends between faces are barely tested. No measured case had a halogen, a precursor or a large ligand, or was on Mo or a silicide."], "members": [{"member": "CoAl(110)", "rev-vdW-DF2": 0.42, "r²SCAN+rVV10": 0.47, "optB88-vdW": 0.44, "RPBE": 0.47}, {"member": "CoSi₂(110)", "rev-vdW-DF2": 0.42, "r²SCAN+rVV10": 0.49, "optB88-vdW": 0.41, "RPBE": 0.47}, {"member": "CoSi₂(111)", "rev-vdW-DF2": 0.47, "r²SCAN+rVV10": 0.52, "optB88-vdW": 0.49, "RPBE": 0.52}, {"member": "Cu(111)", "rev-vdW-DF2": 0.8, "r²SCAN+rVV10": 0.76, "optB88-vdW": 0.83, "RPBE": 0.94}, {"member": "Ir(100)", "rev-vdW-DF2": 0.44, "r²SCAN+rVV10": 0.47, "optB88-vdW": 0.45, "RPBE": 0.43}, {"member": "Ir(111)", "rev-vdW-DF2": 0.54, "r²SCAN+rVV10": 0.66, "optB88-vdW": 0.54, "RPBE": 0.33}, {"member": "Ir(211)", "rev-vdW-DF2": 0.52, "r²SCAN+rVV10": 0.55, "optB88-vdW": 0.51, "RPBE": 0.49}, {"member": "MnP-type RhSi(011)", "rev-vdW-DF2": 0.47, "r²SCAN+rVV10": 0.46, "optB88-vdW": 0.58, "RPBE": 0.87}, {"member": "Mo(110)", "rev-vdW-DF2": 0.47, "r²SCAN+rVV10": 0.51, "optB88-vdW": 0.51, "RPBE": 0.49}, {"member": "NiAl(100)", "rev-vdW-DF2": 0.23, "r²SCAN+rVV10": 0.31, "optB88-vdW": 0.23, "RPBE": 0.31}, {"member": "NiSi(111)", "rev-vdW-DF2": 0.6, "r²SCAN+rVV10": 0.64, "optB88-vdW": 0.69, "RPBE": 0.74}, {"member": "NiSi₂(111)", "rev-vdW-DF2": 0.75, "r²SCAN+rVV10": 0.85, "optB88-vdW": 0.74, "RPBE": 1.0}, {"member": "RhAl(110)", "rev-vdW-DF2": 0.43, "r²SCAN+rVV10": 0.52, "optB88-vdW": 0.37, "RPBE": 0.35}, {"member": "Ru(10-15)", "rev-vdW-DF2": 0.46, "r²SCAN+rVV10": 0.55, "optB88-vdW": 0.49, "RPBE": 0.61}, {"member": "RuAl(100)", "rev-vdW-DF2": 0.38, "r²SCAN+rVV10": 0.44, "optB88-vdW": 0.41, "RPBE": 0.47}, {"member": "RuAl(110)", "rev-vdW-DF2": 0.56, "r²SCAN+rVV10": 0.62, "optB88-vdW": 0.59, "RPBE": 0.62}, {"member": "η₂-CuAl(001)", "rev-vdW-DF2": 0.42, "r²SCAN+rVV10": 0.55, "optB88-vdW": 0.38, "RPBE": 0.46}], "agreement": {"margin": 0.05, "all methods but RPBE": {"on_each_member's_sign": {"agree": 17, "disagree": 0}, "on_each_pair's_order": {"agree": 76, "disagree": 8, "too_close_to_tell": 52}}, "all methods": {"on_each_member's_sign": {"agree": 17, "disagree": 0}, "on_each_pair's_order": {"agree": 61, "disagree": 22, "too_close_to_tell": 53}}, "r²SCAN+rVV10 against rev-vdW-DF2": {"on_each_member's_sign": {"agree": 17, "disagree": 0}, "on_each_pair's_order": {"agree": 82, "disagree": 0, "too_close_to_tell": 54}, "mean_difference": 0.0582, "mean_absolute_difference_as_percent_of_the_mean_size": 13.0, "mean_absolute_difference_in_changes_between_members_as_percent_of_their_mean_size": 34.5}, "optB88-vdW against rev-vdW-DF2": {"on_each_member's_sign": {"agree": 17, "disagree": 0}, "on_each_pair's_order": {"agree": 80, "disagree": 0, "too_close_to_tell": 56}, "mean_difference": 0.0165, "mean_absolute_difference_as_percent_of_the_mean_size": 6.4, "mean_absolute_difference_in_changes_between_members_as_percent_of_their_mean_size": 31.7}, "RPBE against rev-vdW-DF2": {"on_each_member's_sign": {"agree": 17, "disagree": 0}, "on_each_pair's_order": {"agree": 65, "disagree": 12, "too_close_to_tell": 59}, "mean_difference": 0.07, "mean_absolute_difference_as_percent_of_the_mean_size": 22.1, "mean_absolute_difference_in_changes_between_members_as_percent_of_their_mean_size": 99.7}}}]}